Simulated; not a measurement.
{"formula": "MnTa2S6", "space_group": "P-1", "property": "infrared spectrum", "method": {"name": "r²SCAN+U+rVV10 (U = 1.7 eV on Mn), from the harmonic vibrations at Γ and the Born charges, with those charges from Berry phases, and with the electronic permittivity in HSE06", "program": "dft", "known_error": "In our tests of r²SCAN on 200 measured infrared and Raman lines of 41 crystals, half of the frequencies were within 1.6% and nine in ten within 7%, soft ones worst, but no intensity was compared with a measurement; none of those tests was on a magnet or was in r²SCAN+U+rVV10."}, "notes": ["By symmetry, the optical modes are 12Ag, seen in Raman spectra alone; and 12Au, seen in infrared spectra alone.", "Only a few kinds of bond are examined in naming a mode's motion, so it may also stretch others.", "The lines are at their harmonic, transverse frequencies. Stability away from Γ wasn't calculated. Intensities are areas, averaged over directions and for a mole of the formula as it's written. A relative one has the largest as 100, and is null where symmetry forbids the line. Only the main shares of the kinetic energy are given.", "The values leave out spin–orbit coupling.", "The remaining notes are on the crystal's structure and ground state.", "r²SCAN+rVV10 can choose the wrong magnetic order, or give one to a crystal that really has none."], "caution": "The crystal's structure or ground state is in some doubt; see the notes after the results.", "values": {"infrared_active_lines": 12, "strongest_line_cm-1": 130, "its_intensity_km_per_mol": 1699, "total_intensity_km_per_mol": 5142, "highest_polar_longitudinal_frequency_cm-1": 428, "lines": [{"frequency_cm-1": 45, "symmetry": "Ag", "relative_intensity": null, "raman_active": true, "kinetic_energy": "Ta 92%"}, {"frequency_cm-1": 61, "symmetry": "Ag", "relative_intensity": null, "raman_active": true, "kinetic_energy": "Ta 85%"}, {"frequency_cm-1": 68, "symmetry": "Au", "relative_intensity": 0, "raman_active": false, "kinetic_energy": "Mn 61%, S 25%"}, {"frequency_cm-1": 71, "symmetry": "Au", "relative_intensity": 64, "raman_active": false, "kinetic_energy": "S 38%, Ta 35%, Mn 28%"}, {"frequency_cm-1": 99, "symmetry": "Ag", "relative_intensity": null, "raman_active": true, "kinetic_energy": "Ta 79%, S 21%"}, {"frequency_cm-1": 130, "symmetry": "Au", "relative_intensity": 100, "raman_active": false, "kinetic_energy": "S 64%, Mn 33%"}, {"frequency_cm-1": 136, "symmetry": "Au", "relative_intensity": 6, "raman_active": false, "kinetic_energy": "Mn 68%, S 24%"}, {"frequency_cm-1": 165, "symmetry": "Ag", "relative_intensity": null, "raman_active": true, "kinetic_energy": "S 99%"}, {"frequency_cm-1": 182, "symmetry": "Ag", "relative_intensity": null, "raman_active": true, "kinetic_energy": "S 95%"}, {"frequency_cm-1": 183, "symmetry": "Au", "relative_intensity": 45, "raman_active": false, "kinetic_energy": "S 77%, Ta 22%"}, {"frequency_cm-1": 199, "symmetry": "Au", "relative_intensity": 23, "raman_active": false, "kinetic_energy": "S 75%, Mn 21%"}, {"frequency_cm-1": 210, "symmetry": "Ag", "relative_intensity": null, "raman_active": true, "kinetic_energy": "S 98%", "motion": "stretches Ta–S"}, {"frequency_cm-1": 227, "symmetry": "Au", "relative_intensity": 4, "raman_active": false, "kinetic_energy": "S 75%, Mn 24%"}, {"frequency_cm-1": 230, "symmetry": "Ag", "relative_intensity": null, "raman_active": true, "kinetic_energy": "S 97%", "motion": "stretches Ta–S"}, {"frequency_cm-1": 232, "symmetry": "Au", "relative_intensity": 2, "raman_active": false, "kinetic_energy": "S 86%"}, {"frequency_cm-1": 241, "symmetry": "Ag", "relative_intensity": null, "raman_active": true, "kinetic_energy": "S 97%"}, {"frequency_cm-1": 259, "symmetry": "Au", "relative_intensity": 8, "raman_active": false, "kinetic_energy": "S 76%, Mn 21%"}, {"frequency_cm-1": 259, "symmetry": "Ag", "relative_intensity": null, "raman_active": true, "kinetic_energy": "S 100%", "motion": "stretches Ta–S"}, {"frequency_cm-1": 346, "symmetry": "Ag", "relative_intensity": null, "raman_active": true, "kinetic_energy": "S 84%, Ta 16%", "motion": "stretches Ta–S"}, {"frequency_cm-1": 347, "symmetry": "Au", "relative_intensity": 18, "raman_active": false, "kinetic_energy": "S 82%, Ta 16%", "motion": "stretches Ta–S"}, {"frequency_cm-1": 367, "symmetry": "Ag", "relative_intensity": null, "raman_active": true, "kinetic_energy": "S 95%", "motion": "stretches Ta–S"}, {"frequency_cm-1": 372, "symmetry": "Au", "relative_intensity": 13, "raman_active": false, "kinetic_energy": "S 93%", "motion": "stretches Ta–S"}, {"frequency_cm-1": 407, "symmetry": "Au", "relative_intensity": 21, "raman_active": false, "kinetic_energy": "S 91%", "motion": "stretches Ta–S"}, {"frequency_cm-1": 411, "symmetry": "Ag", "relative_intensity": null, "raman_active": true, "kinetic_energy": "S 92%", "motion": "stretches Ta–S"}]}, "structure": {"cell": {"a": 3.447, "b": 7.203, "c": 8.105, "alpha": 75.71, "beta": 77.91, "gamma": 89.57}, "sites": [["Mn", "1a", 0, 0, 0], ["Ta", "2i", 0.3813, 0.675, 0.3079], ["S", "2i", 0.1674, 0.5778, 0.655], ["S", "2i", 0.1711, 0.0982, 0.657], ["S", "2i", 0.4981, 0.7482, 0.0084]], "relaxed_in": "r²SCAN+rVV10", "starting_structure": "a calculated one from the Alexandria database"}, "ground_state": {"method": "r²SCAN+rVV10", "program": "dft", "energy_above_hull_meV_per_atom": 31, "magnetic_order": "antiferromagnetic"}, "notes_on_the_results": {"notes": ["In r²SCAN+rVV10 the gap is under 0.3 eV, so the crystal was relaxed again in r²SCAN+U+rVV10, with a U of 1.7 eV on Mn. These results are for that crystal, and the structure that is given is the one from which it began. The new cell is 1.3% larger, and its gap on the k-mesh is 0.47 eV. In our tests HSE06's electronic permittivity was 5% below the measured one in MnO, and 7 to 25% below PBEsol+U's in four oxides.", "The Born charges, as means over directions and each element's atoms, are 2.22 for Mn, 5.36 for Ta and −2.16 for S. A line's dipole needn't follow from the mean Born charges, since their principal values run from 0.50 to 3.93 for Mn, from 2.11 to 8.74 for Ta and from −4.19 to −0.60 for S.", "The remaining notes are on the crystal's structure and ground state.", "The crystal's relaxation began in space group C2/m with 9 atoms in the primitive cell, and didn't keep that symmetry.", "Calculated moments can open a gap as narrow as this crystal's in one that is really a metal, as r²SCAN's do in TaSe₂, though a real gap may also be wider."]}, "run_times": {"this_property": ["r²SCAN+U+rVV10 single point, 5 runs (18 atoms, spin-polarised): from 6 s (36 k-points) to 18 s (128 k-points) on 16 vCPUs (Intel Xeon), summing to 51 s.", "r²SCAN+U+rVV10 search for the lowest filling of the orbitals, 2 runs (18 atoms, 8 k-points, spin-polarised, light settings): 33 to 48 s each on 4 vCPUs (Intel Xeon).", "r²SCAN+U+rVV10 relaxation, 2 runs (18 atoms, spin-polarised): 42 s (120 k-points, 2 steps) and 58 s (54 k-points, 9 steps) on 16 vCPUs (Intel Xeon).", "r²SCAN+U+rVV10 single point with band energies, 2 runs (18 atoms, 120 k-points, spin-polarised): 30 s (bands at 31 k-points) and 1.9 min (bands at 194 k-points) on 16 vCPUs (Intel Xeon).", "r²SCAN+U+rVV10 finite-difference Γ-point phonons with their ground state (18 atoms, 120 k-points, spin-polarised): 16 min on 16 vCPUs (Intel Xeon).", "r²SCAN+U+rVV10 single point with Berry-phase polarisation, 28 runs (18 atoms, 150 k-points, spin-polarised): 22 s to 2.7 min each on 16 vCPUs (Intel Xeon), summing to 39 min.", "HSE06 single point (18 atoms, 24 k-points, spin-polarised): 9.6 min on 16 vCPUs (Intel Xeon).", "HSE06 DFPT permittivity and Born charges with their ground state (18 atoms, 24 k-points, further k-points of its own for the field's response, spin-polarised): 7.2 h on 32 vCPUs (Intel Xeon).", "Together these used 247 vCPU-hours."]}}